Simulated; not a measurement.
{"formula": "Li2Ag4P6O18·2H2O", "space_group": "P-1", "property": "elastic stiffness", "method": {"name": "r²SCAN, from the stresses under strains of about 1% with the atoms relaxed, at 0 K", "program": "dft", "known_error": "In our tests of r²SCAN on semiconductors and insulators without moments, the bulk modulus was typically 6% from the measured one (167 crystals), and the shear modulus 4%, mostly too high (57)."}, "notes": ["The constants are the independent ones, in Voigt's notation, with x along a and y in the plane of a and b.", "The first three moduli are a polycrystal's, as Hill's means of Reuss's and Voigt's bounds, and they give the sound speeds and the Debye temperature. The hydrostatic bulk modulus is a single crystal's, in the limit of zero pressure. The minimum conductivity is Cahill's estimate of what vibrations alone would carry in the same solid fully disordered, at high temperature, and isn't the crystal's.", "An elastically stable crystal can still have unstable vibrations.", "The remaining notes are on the crystal's structure and ground state.", "r²SCAN puts Cu's and Ag's filled d levels too high, so such a compound's gap is typically 0.8 to 1.5 eV too narrow, and can close."], "values": {"bulk_modulus_GPa": 47.4, "shear_modulus_GPa": 15.4, "young_modulus_GPa": 41.6, "poisson_ratio": 0.35, "elastically_stable": true, "elastic_constants_GPa": {"C11": 61.6, "C12": 33.3, "C13": 33.8, "C22": 81.8, "C23": 46.5, "C33": 77.9, "C44": 14.2, "C55": 17.9, "C66": 14.5, "C14": 5.6, "C15": -0.2, "C16": 1.4, "C24": 4.8, "C25": -7.5, "C26": 4.3, "C34": 7.0, "C35": -9.4, "C36": -0.1, "C45": -4.8, "C46": -2.0, "C56": -2.5}, "density_g_per_cm3": 3.68, "hydrostatic_bulk_modulus_GPa": 44.9, "bulk_modulus_bounds_GPa": [44.9, 49.8], "shear_modulus_bounds_GPa": [14.2, 16.5], "universal_anisotropy_index": 0.9, "bulk_over_shear_modulus": 3.08, "young_moduli_along_x_y_z_GPa": [41.5, 49.0, 44.0], "linear_compressibilities_along_x_y_z_per_TPa": [10.9, 5.26, 6.05], "longitudinal_sound_speed_km_per_s": 4.3, "transverse_sound_speed_km_per_s": 2.04, "mean_sound_speed_km_per_s": 2.3, "debye_temperature_K": 299, "minimum_lattice_thermal_conductivity_W_per_m_K": 0.89}, "structure": {"cell": {"a": 7.591, "b": 7.606, "c": 8.398, "alpha": 72.83, "beta": 74.16, "gamma": 71.95}, "sites": [["Li", "2i", 0.0925, 0.2916, 0.334], ["Ag", "2i", 0.3459, 0.5638, 0.4027], ["Ag", "2i", 0.419, 0.3012, 0.9851], ["H", "2i", 0.2259, 0.0144, 0.1746], ["H", "2i", 0.3783, 0.9953, 0.2673], ["P", "2i", 0.0999, 0.7131, 0.0938], ["P", "2i", 0.2607, 0.7581, 0.7319], ["P", "2i", 0.2635, 0.1731, 0.6726], ["O", "2i", 0.0969, 0.789, 0.8941], ["O", "2i", 0.1121, 0.1709, 0.8475], ["O", "2i", 0.1192, 0.505, 0.1467], ["O", "2i", 0.17, 0.7319, 0.6066], ["O", "2i", 0.1755, 0.2966, 0.5267], ["O", "2i", 0.237, 0.7899, 0.1356], ["O", "2i", 0.2749, 0.0919, 0.2183], ["O", "2i", 0.3196, 0.955, 0.6623], ["O", "2i", 0.43, 0.6105, 0.7867], ["O", "2i", 0.4351, 0.2085, 0.6994]], "relaxed_in": "r²SCAN", "starting_structure": "a calculated one from the Materials Project"}, "ground_state": {"method": "r²SCAN", "program": "dft", "energy_above_hull_meV_per_atom": 15, "magnetic_order": "none"}, "run_times": {"this_property": ["r²SCAN relaxation in a fixed cell for the elastic constants, 13 runs (36 atoms, 48 k-points): from 36 s (9 steps) to 77 s (11 steps) on 16 vCPUs (AMD EPYC), summing to 12 min."]}}